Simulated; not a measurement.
{"material": "amorphous Hf₆₅Ti₃₅ oxide", "nominal_atomic_percent": {"Hf": 21.67, "O": 66.67, "Ti": 11.67}, "how_its_cells_were_made": "The learned potential PET-MAD-S 1.6 cooled 6 melts of about 102 atoms (starting temperature 4000 to 4400 K) at 88 to 96 K/ps, with its pressure corrected to DFT's, to 45% of their starting temperature, and then to 300 K in a few ps. VASP, in r²SCAN+rVV10 without spin, then relaxed each glass's atoms and volume at 0 K. Springs kept the hot anions from pairing. So fast a quench leaves more disorder than a real glass has, and the composition may really crystallise or unmix.", "cells": 6, "density": {"method": "The volume that VASP's r²SCAN+rVV10 gave after the learned potential's quench.", "known_error": "It was 4% from the measured density (root mean square) in 45 oxide glasses and dense films.", "g_per_cm3": 7.75}, "thermal_conductivity": {"method": "Calculated by the harmonic theory of Allen and Feldman, in r²SCAN+rVV10 without spin, by our plane-wave PAW DFT code. That relaxed each cell's atoms again at its volume, to 0.003 eV/Å, and found its force constants by perturbation theory, at 500 eV and Γ. They were interpolated to 4×4×4 wavevectors, with the long-ranged forces of the Born charges. A mode's diffusivity sums its couplings to the others by the heat flux, and we gave that sum's delta function a Gaussian's standard deviation of 1.1 to 1.2 meV, which is four spacings of the lower half of the modes. The modes have Bose–Einstein statistics, and the structure is frozen at every temperature. Anharmonicity, the long free paths of sound waves, any electrons' heat and a film's interfaces are left out.", "known_error": "It usually reads low, and it failed its check on films. For about 55 bulk oxide glasses at room temperature, it gave a median 0.8 of the measured value, and 0.65 to 1.1 for eight in ten. About a quarter of those were measured as diffusivities, which we multiplied by our own heat capacities. For 19 oxide and nitride films the median was 0.8 too, but that range was 0.5 to 1.6, and it predicted the changes between one laboratory's films no better than assuming none. In–Zn and In–Ga–Zn oxides read 0.45 to 0.75, and no oxide of Hf or Zr could be checked. Other temperatures are nearly unchecked, and the cold values can be much lower still, as Si₃N₄'s was at 100 K.", "numerical_tests": "In tests on three to fourteen oxide cells each, other k-points, a higher cutoff or HSE06 moved the value at 300 K by under 2%. Twice the atoms moved Al₂O₃'s by 2%, and SiO₂'s by −1 ± 8%. VASP's force constants, with our own sum, agreed within 3% in two cells.", "cautions": ["Some of these results are doubtful; see the notes after them."], "at_300_k_w_per_m_k": 0.898, "its_standard_error_over_the_cells": 0.02, "by_cell_at_300_k_w_per_m_k": {"1": 0.838, "2": 0.966, "3": 0.934, "4": 0.886, "5": 0.903, "6": 0.859}, "thermal_diffusivity_at_300_k_mm2_per_s": 0.342, "by_temperature_w_per_m_k": {"100 K": 0.403, "150 K": 0.58, "200 K": 0.719, "250 K": 0.822, "300 K": 0.898, "400 K": 0.993, "500 K": 1.05, "600 K": 1.08}, "notes_on_the_results": {"cautions": ["In cell 5, some interpolated modes away from Γ are imaginary, and are left out."]}}, "minimum_thermal_conductivity": {"method": "Cahill and Pohl's formula, for comparison, with the speeds of sound from Voigt's averages of VASP's r²SCAN+rVV10 elastic constants. For those a learned potential proposed how the ions follow a strain.", "known_error": "For about 75 oxides and nitrides, the value at 300 K was a median 1.0 times the measured one, and 0.7 to 1.6 for eight in ten. Such cells' Young's moduli average about a fifth under the measured ones, so the speeds are probably a tenth low.", "longitudinal_and_transverse_speeds_km_per_s": [5.07, 2.7], "at_300_k_w_per_m_k": 1.0, "at_high_temperature_w_per_m_k": 1.1}, "thermodynamics": {"method": "Our harmonic sums over the same r²SCAN+rVV10 modes of our DFT code, at constant volume.", "known_error": "They weren't checked against measurements. They leave out anharmonicity, expansion, the glass transition and the configurational entropy.", "heat_capacity_j_per_g_k": {"100 K": 0.133, "150 K": 0.205, "200 K": 0.263, "250 K": 0.306, "300 K": 0.338, "400 K": 0.379, "500 K": 0.402, "600 K": 0.417}, "vibrational_entropy_at_300_k_j_per_k_and_mole_of_atoms": 19.0, "zero_point_energy_mev_per_atom": 70.5}, "vibrations": {"method": "Our sums over the same harmonic r²SCAN+rVV10 modes and Allen–Feldman diffusivities of our DFT code, with the cells pooled. A participation ratio is 1 where all atoms share a mode's energy equally.", "known_error": "They weren't checked against measurements. In four cells of various glasses, VASP's wavenumbers agreed within about 5 cm⁻¹ (root mean square). So small a cell describes the lowest band poorly, and overstates a localised mode's participation ratio.", "columns": ["per cent of the modes", "their mean diffusivity in mm²/s", "per cent of the conductivity at 300 K", "their mean participation ratio at Γ", "per cent of the infrared intensity at Γ, by the Born charges of every cell"], "by_wavenumber_per_cm": {"0 to 50": [1.4, 0.894, 4.9, 0.16, 0.1], "50 to 100": [7.0, 0.467, 12.6, 0.21, 0.8], "100 to 150": [9.2, 0.376, 13.2, 0.24, 1.8], "150 to 200": [8.0, 0.329, 9.8, 0.34, 3.2], "200 to 250": [7.7, 0.289, 7.9, 0.39, 6.5], "250 to 300": [7.7, 0.314, 8.3, 0.39, 10.3], "300 to 350": [7.6, 0.314, 7.7, 0.39, 12.1], "350 to 400": [7.4, 0.316, 7.1, 0.4, 11.7], "400 to 450": [7.3, 0.326, 6.6, 0.37, 11.3], "450 to 500": [7.2, 0.313, 5.9, 0.35, 9.3], "500 to 550": [6.3, 0.293, 4.4, 0.32, 8.5], "550 to 600": [5.7, 0.288, 3.5, 0.31, 7.8], "600 to 650": [4.5, 0.299, 2.6, 0.3, 6.4], "650 to 700": [3.3, 0.322, 1.9, 0.29, 3.1], "700 to 750": [3.0, 0.338, 1.6, 0.27, 2.5], "750 to 800": [3.1, 0.299, 1.3, 0.22, 2.0], "800 to 850": [2.3, 0.206, 0.6, 0.16, 1.5], "850 to 900": [1.0, 0.125, 0.1, 0.06, 0.8], "900 to 950": [0.2, 0.07, 0.0, 0.03, 0.2]}}, "dielectric_response": {"method": "Perturbation theory in r²SCAN+rVV10 by our DFT code, on a shifted 2×2×2 mesh, with the ions' part from the harmonic modes at Γ. One soft mode can dominate that part in a cell, so these are medians over every cell.", "known_error": "These weren't themselves checked against measurements. In 356 oxide cells both constants were a median 2% above those of a method in VASP, whose static constant erred by about 25% against measured oxides. That one was 1.6 to 1.8 times too high for five of nine films with much La or Zr, and only 0.4 to 0.6 of the four highest measured constants, those of Nb₂O₅, SrTa₂O₆, LaLuO₃ and a bismuth borate.", "electronic_dielectric_constant": 4.81, "static_dielectric_constant": 22.8, "mean_born_charges_e": {"Hf": 5.2, "O": -2.55, "Ti": 4.89}}, "run_times": ["r²SCAN+rVV10 relaxation, perturbation theory with a field and Allen–Feldman sums in our DFT code, 6 runs (99 to 102 atoms): 606 to 909 s each on 16 vCPUs (AMD EPYC)."]}